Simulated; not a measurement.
{"formula": "Tl2TaSCl5", "space_group": "I4mm", "property": "relaxed structure and formation energy", "method": {"name": "r²SCAN+rVV10", "program": "our DFT code"}, "notes": ["A learned potential took the relaxation's first steps, and DFT finished it. No distortion of lower symmetry was looked for, except any that an order of spins or orbitals brings, so the crystal may be unstable against one.", "The values with spin–orbit coupling rest on a further run, with no atom moved. All the others leave it out. In our tests on six compounds, our DFT code and VASP differed by 0.01 eV per atom on average in the coupling's effect on the formation energy.", "The hull is built from a list of measured and predicted phases of these elements, in the same method. Most of those were relaxed by a learned potential and then loosely by DFT, which in a few left the potential's cell as it was.", "In our tests the cohesive energies of 22 transition metals missed by 0.4 eV per atom on average, and a compound carries its elements' errors in proportion.", "Without spin–orbit coupling, which lowers free atoms of Tl, Pb, Bi and Po, the cohesive energy is too high.", "A label such as Cl1 counts that element's sites, in the structure's order.", "Our list of phases has no other structure of this formula, so none was compared.", "The gap of a halide in r²SCAN+rVV10 is typically 25 to 35% too narrow, by our tests."], "values": {"formation_energy_eV_per_atom": -1.418, "energy_above_hull_meV_per_atom": 0, "cohesive_energy_eV_per_atom": 3.94, "band_gap_eV": 2.28, "gap_is_direct": false, "least_direct_gap_eV": 2.52, "density_g_per_cm3": 5.63, "volume_Å3_per_atom": 26.17, "magnetic_order": "none", "formation_energy_with_spin_orbit_eV_per_atom": -1.374, "band_gap_with_spin_orbit_eV": 2.24, "least_direct_gap_with_spin_orbit_eV": 2.48, "dimensions_of_bonding": 3, "is_polar": true, "nearest_neighbours_Å": {"Ta–S": 2.21, "Ta–Cl": 2.38, "Tl–Cl": 3.39}, "neighbours": {"Tl": "10 Cl (2 at 3.39, 4 at 3.45 and 4 at 3.57 Å) and 2 S at 3.39 Å [TlCl₁₀S₂ cuboctahedron]", "Ta": "1 S at 2.21 Å and 5 Cl (4 at 2.38 and 1 at 2.61 Å) [TaSCl₅ octahedron, uneven bonds, angles 84 to 96°]", "S": "1 Ta at 2.21 Å and 4 Tl at 3.39 Å", "Cl1": "1 Ta at 2.61 Å and 4 Tl at 3.39 Å", "Cl2": "1 Ta at 2.38 Å and 4 Tl (2 at 3.45 and 2 at 3.57 Å)"}, "lowest_mixture_of_other_formulas": [{"formula": "TlTaCl6", "space_group": "C2/c", "share_of_atoms": 0.533, "formation_energy_eV_per_atom": -1.597, "structure_is_from": "the Materials Project"}, {"formula": "TlCl", "space_group": "Pm-3m", "share_of_atoms": 0.311, "formation_energy_eV_per_atom": -1.214, "structure_is_from": "the Materials Project"}, {"formula": "TaS3", "space_group": "P2_1/m", "share_of_atoms": 0.089, "formation_energy_eV_per_atom": -0.964, "structure_is_from": "the Materials Project"}, {"formula": "TaS2", "space_group": "P6_3/mmc", "share_of_atoms": 0.067, "formation_energy_eV_per_atom": -1.209, "structure_is_from": "the Materials Project"}], "energy_above_that_mixture_meV_per_atom": -22}, "structure": {"cell": {"a": 6.771, "c": 10.273}, "sites": [["Tl", "4b", 0, 0.5, 0], ["Ta", "2a", 0, 0, 0.2324], ["S", "2a", 0, 0, 0.0171], ["Cl", "2a", 0, 0, 0.4867], ["Cl", "8c", 0.2474, 0.2474, 0.2584]], "relaxed_in": "r²SCAN+rVV10", "before_relaxation": {"source": "a calculated one from the Alexandria database", "space_group": "I4mm", "cell": {"a": 6.921, "c": 10.865}, "sites": [["Tl", "4b", 0, 0.5, 0], ["Ta", "2a", 0, 0, 0.2404], ["S", "2a", 0, 0, 0.0349], ["Cl", "2a", 0, 0, 0.4847], ["Cl", "8c", 0.2432, 0.2432, 0.2663]]}}, "notes_on_the_results": {"notes": ["Through its 2 S and 10 Cl, Tl shares faces with 6 Tl and 4 Ta, and corners with 12 Tl. Through its 1 S and 5 Cl, Ta shares faces with 8 Tl.", "The formation energy is relative to hcp Tl, bcc Ta, orthorhombic S₈ and Cl₂ molecules.", "The relaxed crystal is itself among the listed phases, one from Alexandria.", "No moments survive from a start with parallel spins.", "The band gap is indirect, from the zone-boundary point k = (0.5, 0.5, 0) to Γ. The least direct gap lies at Γ. Here k is in the reciprocal axes of the conventional cell."], "on_the_method": {"known_error": "On compounds with a large volume per atom in our tests, it missed measured formation enthalpies by 0.06 eV per atom and volumes by 1.7% on average. Its competing phases and elements may have used any of our builds. Put on one zero, their energies agreed within 0.13 meV per atom in nine of ten, but about one magnetic run in fifty ended in another state."}}, "run_times": {"relaxation_and_ground_state": ["The learned potential PET-MAD, first guess at the structure, which DFT may not use (9 atoms): 12 s on 4 vCPUs (AMD EPYC).", "Our DFT code, r²SCAN+rVV10 single point, 2 runs (9 atoms): 8 s (3×3×3 k-mesh) and 23 s (75 k-points, spin-polarised) on 4 vCPUs (Intel Xeon).", "Our DFT code, r²SCAN+rVV10 relaxation (9 atoms, 75 k-points, 8 steps): 38 s on 4 vCPUs (Intel Xeon).", "Our DFT code, r²SCAN+rVV10 relaxation (9 atoms, 200 k-points, 2 steps): 10 s on 16 vCPUs (Intel Xeon).", "Our DFT code, r²SCAN+rVV10 single point with band energies, 2 runs (9 atoms, 75 k-points): 11 s (bands at 7 k-points) and 20 s (bands at 35 k-points) on 4 vCPUs (Intel Xeon).", "Our DFT code, r²SCAN+rVV10+SOC single point with band energies (9 atoms, 3×3×3 k-mesh, bands at 9 k-points): 10 s on 16 vCPUs (Intel Xeon).", "Together these used 13 vCPU-minutes."]}}